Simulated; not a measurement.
{"formula": "Gd3WB7", "space_group": "Cmcm", "property": "magnetic ground state among collinear orders", "method": {"name": "r²SCAN", "program": "dft", "known_error": "On compounds whose moments are Gd's in our tests, it told rightly whether a magnet has a net moment or is an antiferromagnet in 74 of 88, and gave a net moment to 14 of the 68 antiferromagnets. Its competing phases and elements may have used one too. Put on one zero, their energies agreed within 0.13 meV per atom in nine of ten, but about one magnetic run in fifty ended in another state."}, "notes": ["The moments are spins alone, and a site's is that within a sphere whose radius is about 0.4 of its atom's shortest bond.", "A label such as Gd1 counts that element's sites, in the structure's order.", "The values with spin–orbit coupling rest on a further run, with no atom moved and the spins started along c. All the others leave it out.", "r²SCAN can choose the wrong magnetic order in a metal."], "caution": "Some of these results are doubtful; see the notes after them.", "structure": {"cell": {"a": 3.479, "b": 16.181, "c": 9.542}, "sites": [["Gd", "4c", 0, 0.2453, 0.25], ["Gd", "8f", 0, 0.1063, 0.5625], ["W", "4c", 0, 0.0551, 0.25], ["B", "4c", 0, 0.4603, 0.25], ["B", "8f", 0, 0.273, 0.532], ["B", "8f", 0, 0.3648, 0.6469], ["B", "8f", 0, 0.4785, 0.5929]], "relaxed_in": "r²SCAN", "starting_structure": "a calculated one from the Materials Project"}, "values": {"magnetic_order": "antiferromagnetic", "kind_of_order_is_decided_in_this_method": true, "net_moment_μB_per_formula_unit": 0.0, "site_moments_μB": {"Gd1": [7.05, -7.05], "Gd2": [7.02, -7.02], "B1": [0.05, -0.05]}, "with_spin_orbit": {"sizes_of_spin_moments_μB": {"Gd": 7.0}}, "without_it_on_the_same_k_points": {"sizes_of_spin_moments_μB": {"Gd": 7.03}}, "list_of_orders": [{"order": "the ground state's order (spins opposed in none of the Gd1–Gd2 pairs at 3.47 Å, none of the Gd2–Gd2 pairs at 3.65 Å and all of the Gd1–Gd2 pairs at 3.73 Å)", "energy_meV_per_magnetic_atom": -8.2}, {"order": "spins opposed in none of the Gd1–Gd2 pairs at 3.47 Å, all of the Gd2–Gd2 pairs at 3.65 Å and all of the Gd1–Gd2 pairs at 3.73 Å", "energy_meV_per_magnetic_atom": -6.3}, {"order": "parallel spins", "energy_meV_per_magnetic_atom": 0}, {"order": "spins opposed in all of the Gd1–Gd2 pairs at 3.47 Å, none of the Gd2–Gd2 pairs at 3.65 Å and all of the Gd1–Gd2 pairs at 3.73 Å", "energy_meV_per_magnetic_atom": 21}]}, "ground_state": {"method": "r²SCAN", "program": "dft", "energy_above_hull_meV_per_atom": 10}, "notes_on_the_results": {"notes": ["By their coarse meshes of k-points, the list's energies can be several meV off.", "Spins are parallel out to 3.64 Å, and opposed in all of the Gd1–Gd2 pairs at 3.73 Å and in none of the Gd2–Gd2 pairs at 4.99 Å. The spins form alternating (011) layers, 1.4 Å apart.", "This is the lowest state found from 22 collinear starts. The list's distances and energies, per Gd, are from rougher runs with fewer k-points, on the structure relaxed from parallel spins. With the two compared states relaxed and with the full k-points, this state lies 8.4 meV per Gd below parallel spins. The list leaves out further states, from +0.8 up."]}}